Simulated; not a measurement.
{"formula": "ScZrRuGa", "space_group": "P4mm", "property": "plasma frequency and Fermi velocity", "method": {"name": "r²SCAN", "program": "The DFT code and BoltzTraP2 26.3.1", "known_error": "In our tests on 28 metals, its plasma frequencies missed the measured ones by 13% in the median and were mostly too high, most of all in the magnets Fe and FeSn, at 1.7 and 2.6 times the measured."}, "notes": ["BoltzTraP2 interpolated the bands from 256 irreducible k-points. The sums over the Fermi surface are at 300 K, without spin–orbit coupling. The plasma frequency is Drude's, unscreened. All electrons are taken to have one mean free path λ, which isn't calculated. Correlations that make electrons heavier are left out."], "values": {"plasma_frequency_eV": 2.53, "rms_fermi_velocity_1e5_m_per_s": 3.61, "resistivity_times_mean_free_path_1e-16_ohm_m2": 30.3, "lowest_plasma_frequency_eV": 2.1, "highest_plasma_frequency_eV": 3.22, "resistivity_times_mean_free_path_along_best_axis_1e-16_ohm_m2": 19.7, "resistivity_times_mean_free_path_along_worst_axis_1e-16_ohm_m2": 41.6}, "structure": {"cell": {"a": 3.274, "c": 6.637}, "sites": [["Sc", "1a", 0, 0, 0], ["Zr", "1a", 0, 0, 0.4742], ["Ru", "1b", 0.5, 0.5, 0.2364], ["Ga", "1b", 0.5, 0.5, 0.7425]], "relaxed_in": "r²SCAN", "starting_structure": "a calculated one from the Alexandria database"}, "ground_state": {"method": "r²SCAN", "program": "dft", "energy_above_hull_meV_per_atom": 49, "magnetic_order": "none"}, "notes_on_the_results": {"notes": ["The plasma frequency is 2.10 eV in the ab plane and 3.22 along c, with a root mean square of 2.53. On their own k-mesh, these sums have 0.33 states per eV and atom at the Fermi level.", "The resistivity times λ is 41.6 × 10⁻¹⁶ Ω m² in the ab plane and 19.7 along c, with a harmonic mean of 30.3."]}, "run_times": {"this_property": ["r²SCAN single point with band energies, 3 runs (4 atoms, 576 k-points): from 13 s (bands at 108 k-points) to 21 s (bands at 320 k-points) on 4 vCPUs (AMD EPYC), summing to 52 s.", "BoltzTraP2, band interpolation and Boltzmann transport, 2 runs (4 atoms, 4 bands): 5 s (108 irreducible k-points) and 8 s (256 irreducible k-points) on 4 vCPUs (AMD EPYC).", "Together these used 4.3 vCPU-minutes."]}}